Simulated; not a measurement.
{"formula": "SrRh4Bi12", "space_group": "Im-3", "property": "plasma frequency and Fermi velocity", "method": {"name": "r²SCAN+rVV10", "program": "The DFT code and BoltzTraP2 26.3.1", "known_error": "In our tests on 28 metals, its plasma frequencies missed the measured ones by 13% in the median and were mostly too high, most of all in the magnets Fe and FeSn, at 1.7 and 2.6 times the measured."}, "notes": ["BoltzTraP2 interpolated the bands from 1471 irreducible k-points. The sums over the Fermi surface are at 300 K, without spin–orbit coupling. The plasma frequency is Drude's, unscreened. All electrons are taken to have one mean free path λ, which isn't calculated. Correlations that make electrons heavier are left out."], "structure": {"cell": {"a": 9.738}, "sites": [["Sr", "2a", 0, 0, 0], ["Rh", "8c", 0.25, 0.25, 0.25], ["Bi", "24g", 0, 0.1593, 0.3366]], "relaxed_in": "r²SCAN+rVV10", "starting_structure": "a calculated one from the Alexandria database"}, "values": {"plasma_frequency_eV": 2.33, "rms_fermi_velocity_1e5_m_per_s": 3.48, "resistivity_times_mean_free_path_1e-16_ohm_m2": 34.7}, "ground_state": {"method": "r²SCAN+rVV10", "program": "dft", "energy_above_hull_meV_per_atom": 0, "magnetic_order": "none"}, "notes_on_the_results": {"notes": ["On their own k-mesh, these sums have 0.47 states per eV and atom at the Fermi level."]}, "run_times": {"this_property": ["r²SCAN+rVV10 single point with band energies, 12 runs (17 atoms, 5×5×5 k-mesh): from 8 s (bands at 35 k-points) to 1.8 min (bands at 735 k-points) on 16 vCPUs, summing to 10 min.", "BoltzTraP2, band interpolation and Boltzmann transport, 6 runs (17 atoms, 5 bands): from 3 s (18 irreducible k-points) to 27 s (1,471 irreducible k-points) on 4 vCPUs (AMD EPYC), summing to 50 s.", "Together these used 2.8 vCPU-hours."]}}